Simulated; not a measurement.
{"formula": "YPt5Sb", "space_group": "P4/mmm", "property": "band gap", "method": {"name": "HSE06, without phonons or spin–orbit coupling, but for the values that name the coupling", "program": "dft", "known_error": "In our tests HSE06 closed several narrow gaps, of up to 0.3 eV, and an optical one of 0.75 eV. A zero can also be false where the real crystal has a lower symmetry."}, "values": {"band_gap_eV": 0.0, "band_gap_with_spin_orbit_eV": 0.0}, "structure": {"cell": {"a": 4.105, "c": 7.527}, "sites": [["Y", "1a", 0, 0, 0], ["Pt", "1c", 0.5, 0.5, 0], ["Pt", "4i", 0, 0.5, 0.2722], ["Sb", "1d", 0.5, 0.5, 0.5]], "relaxed_in": "r²SCAN", "starting_structure": "a guess, made by putting other elements into another crystal's structure, and relaxing or resizing it with learned potentials"}, "ground_state": {"method": "r²SCAN", "program": "dft", "energy_above_hull_meV_per_atom": 0, "band_gap_eV": 0.0, "band_gap_with_spin_orbit_eV": 0.0, "magnetic_order": "none"}, "notes_on_the_results": {"notes": ["When HSE06 is made self-consistent with spin–orbit coupling, there is still no gap."]}, "run_times": {"this_property": ["HSE06 single point with band energies (7 atoms, 128 k-points, bands at 6 k-points): 18 s on 16 vCPUs (AMD EPYC).", "r²SCAN+SOC single point with band energies (7 atoms, 192 k-points, with a search for the band edges over many further k-points): 13 s on 16 vCPUs (AMD EPYC).", "HSE06+SOC single point with band energies (7 atoms, 128 k-points, bands at 2 k-points): 1.8 min on 16 vCPUs (AMD EPYC).", "Together these used 38 vCPU-minutes."]}}